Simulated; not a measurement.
{"what": "The passage of one K atom through graphene with a divacancy whose 4 rim atoms each carry one H.", "series": ["Metals through graphene with a divacancy whose 4 rim atoms each carry one H (the metal changes)", "K through openings in graphene (the opening changes)"], "method": "Plane-wave PAW DFT in our DFT code, with a smooth cutoff about 510 eV, Gaussian smearing of 0.05 eV, a dipole correction and a search for lower electronic states at each minimum and top. Structures, and every value that names no other method, are from r²SCAN+rVV10 on a shifted 2×2 k-mesh, at its own lattice constant. The values of HSE06+rVV10, rev-vdW-DF2, RPBE are single points at those structures, and not their own minima or saddles. HSE06's rVV10 has our DFT code's own fitted damping. RPBE has no dispersion. Each value under energies includes the change that r²SCAN+rVV10 gave on a shifted 4×4 k-mesh. The periodic cell is neutral, with one guest, and the sheet free-standing, with no substrate, metal film or field. Energies are static, with no zero-point or thermal terms, and with collinear spin and no spin–orbit coupling.", "search": "The learned potential PET-MAD-S 1.6 proposed the structures: it dropped the atom on up to ten spots of each face (or of one, where they're alike) and put it at 16 random places in the sheet, all within 2.5 Å of the defect's middle, and relaxed 8 ways through, of which 1 had its minima relaxed in DFT. The minima and tops given here were then relaxed in r²SCAN+rVV10, with every atom free and the cell fixed, the tops by a climbing elastic band. The atom was also dropped into the widest channel in r²SCAN+rVV10 itself. The path is the lowest over all those hops, which may be joined through copies by symmetry. Hops that looked far lower than the highest weren't climbed. No path was tried on which the atom stays behind in place of one of the sheet's, so a lower route may exist. The landings and the path were chosen on the coarser k-mesh. In choosing the deepest minimum, one more within 0.15 eV of the lowest was also compared on the finer one.", "lab_check": "The barriers are unchecked, as we found no measured one for a metal's passage through a known opening. Against related measurements, mostly on supported sheets or bulk crystals, r²SCAN+rVV10 missed two of our marks. Taking a top under the free atom's energy plus 0.3 eV as passable, it gave 4 of 5 reported outcomes (3 of them inferred with DFT's help), but not the only one that was blocked, Au at bilayer silica. For K on graphene it gave a binding 46% (0.46 eV) stronger, and a height just over 7% lower, than those on graphite, against marks of 25% and 7%. It met our marks on 6 bond lengths in graphene's holes (1.2% off on average; 4 are EXAFS fits of N-doped carbon powders) and on adatoms' sites and magnetism (5 of 6 right, but not Co's site).", "known_errors": "The search can miss a lower path or minimum. A second one, with other random starts and twice the effort, moved 5 of 58 random cases' barriers by over 0.1 eV: one down by 0.4 eV (53%), and four up by 8 to 14%. Another learned potential led DFT to a barrier over 0.1 eV lower in 2 of 27 (by 4 to 5%), and to such a deeper minimum in 1 of 28 (by 7% of its binding). Cells about twice as large moved 10 barriers by 0.05 eV on average (1.5% of their mean, but 45% of the smallest), and their binding energies by up to 7%, though the cases that depend most on the k-mesh weren't among them. In 4 cases VASP, on the same structures, differed by up to 0.02 eV in the barrier (at most 8%) and up to 0.13 eV in the binding energy (29% of that one).", "definitions": "A minimum counts if the guest has pulled none of the sheet's atoms from its place and lies within 3.3 Å of the defect's axis, or else only where no other was found. A landing is the lowest such one that an atom dropped from that side relaxed into, which can lie within the sheet, or at which the proposed paths stopped at over 0.5 Å from the middle on that side, if the way from there has the same top. A barrier is the path's top over that landing, so it leaves out the energy to get away again afterwards. The binding energy is the free atom's and the empty sheet's, less that of the deepest minimum that counts, which needn't lie on the path. A height is over the sheet's middle plane, as that lies about the atom. The solid metal is bcc K.", "empty_sheet": {"cell": "C70H4", "unstrained_lattice_constant_A": 2.455, "faces_are_alike": true, "widest_straight_channel_radius_to_the_nuclei_A": 1.35, "buckling_A": 1.16, "cell_moment_muB": {"r²SCAN+rVV10": 0.0, "HSE06+rVV10": 0.0, "rev-vdW-DF2": 0.0, "RPBE": 0.0}, "work_function_of_the_upper_face_eV": 4.27, "about": "This is the lowest form that was found from starts near the plain cut. One whose atoms have hopped to other sites could be lower.", "largest_move_as_the_opening_relaxed_A": 1.48}, "free_atom_moment_muB": {"r²SCAN+rVV10": 1.0, "HSE06+rVV10": 1.0, "rev-vdW-DF2": 1.0, "RPBE": 1.0}, "energies": {"barrier_from_above_eV": {"r²SCAN+rVV10": 4.7, "HSE06+rVV10": 4.81, "rev-vdW-DF2": 4.33, "RPBE": 4.28}, "binding_energy_eV": {"r²SCAN+rVV10": 1.57, "HSE06+rVV10": 1.46, "rev-vdW-DF2": 1.36, "RPBE": 0.99}, "top_over_the_free_atom_eV": {"r²SCAN+rVV10": 3.13, "HSE06+rVV10": 3.36, "rev-vdW-DF2": 2.97, "RPBE": 3.29}, "deepest_minimum_over_the_solid_metal_eV": {"r²SCAN+rVV10": -0.65}, "top_over_the_solid_metal_eV": {"r²SCAN+rVV10": 4.05}, "deepest_minimum_over_an_adatom_on_the_perfect_sheet_eV": {"r²SCAN+rVV10": -0.12, "HSE06+rVV10": -0.12, "rev-vdW-DF2": -0.11, "RPBE": -0.11}, "top_over_an_adatom_on_the_perfect_sheet_eV": {"r²SCAN+rVV10": 4.59, "HSE06+rVV10": 4.69, "rev-vdW-DF2": 4.21, "RPBE": 4.17}}, "agreement": {"barrier_from_above": "The 4 functionals span 0.53 eV (11% of r²SCAN+rVV10's value), and agree on the sign.", "binding_energy": "The 4 functionals span 0.58 eV (37% of r²SCAN+rVV10's value), and agree on the sign.", "top_over_the_free_atom": "The 4 functionals span 0.39 eV (12% of r²SCAN+rVV10's value), and agree on the sign."}, "rates": {"about": "log₁₀ of the passages a second of an atom at the upper landing, by Arrhenius's law with an assumed, and not calculated, attempt frequency of 10¹³ per second. It leaves out getting away on the far side, and the atom's leaving by easier ways.", "at_100_C": {"r²SCAN+rVV10": -50.5, "HSE06+rVV10": -52.0, "rev-vdW-DF2": -45.5, "RPBE": -44.8, "spread_in_decades": 7.2}, "at_400_C": {"r²SCAN+rVV10": -22.2, "HSE06+rVV10": -23.0, "rev-vdW-DF2": -19.4, "RPBE": -19.0, "spread_in_decades": 4.0}}, "landing_from_above": {"height_A": 2.54, "nearest_neighbours_A": {"C": [2.86, 2.86, 2.94, 2.95]}, "guest_hirshfeld_moment_muB": 0.01, "guest_bader_charge_e": 0.91, "largest_move_of_a_sheet_atom_A": 0.1, "cell_moment_muB": {"r²SCAN+rVV10": 0.91, "HSE06+rVV10": 1.0, "rev-vdW-DF2": 0.0, "RPBE": 0.0}, "about_the_moments": "On the finer k-mesh r²SCAN+rVV10 gives the cell 0.0 μB, so these moments, and the splitting of any levels, come partly from the coarser one.", "work_function_of_the_upper_face_eV": 2.64}, "top_of_the_path": {"height_A": 0.0, "nearest_neighbours_A": {"H": [2.22, 2.22, 2.22, 2.22], "C": [2.41, 2.41, 2.41, 2.41, 2.81, 2.81, 2.81, 2.81]}, "guest_hirshfeld_moment_muB": 0.02, "guest_bader_charge_e": 0.77, "largest_move_of_a_sheet_atom_A": 0.93, "cell_moment_muB": {"r²SCAN+rVV10": 1.0, "HSE06+rVV10": 1.0, "rev-vdW-DF2": 0.0, "RPBE": 0.0}, "about_the_moments": "On the finer k-mesh r²SCAN+rVV10 gives the cell 0.29 μB, so these moments, and the splitting of any levels, come partly from the coarser one.", "work_function_of_the_upper_face_eV": 3.78, "energy_of_bending_the_sheet_alone_eV": 3.35}, "path": {"about": "From above to below, in r²SCAN+rVV10, without the finer mesh. Energies count from the landing from above, and the images' include the smearing's entropy.", "steps": [{"minimum_eV": 0.0, "height_A": 2.54, "nearest_neighbours_A": {"C": [2.86, 2.86, 2.94, 2.95]}}, {"hop": "climbed", "top_eV": 4.63, "images_height_A": [2.54, 2.49, 2.09, 1.45, 0.0, -1.45, -2.1, -2.5, -2.54], "images_eV": [0.0, 0.08, 1.23, 2.91, 4.63, 2.91, 1.21, 0.07, 0.0], "images_cell_moment_muB": [0.9, 1.0, 1.0, 1.0, 1.0, 1.0, 1.0, 1.0, 0.9]}, {"minimum_eV": 0.0, "height_A": -2.54, "nearest_neighbours_A": {"C": [2.86, 2.86, 2.94, 2.95]}}], "crosses_this_far_from_the_axis_A": 0.0}, "structures": {"about": "Cartesian positions in Å, from r²SCAN+rVV10, of the guest and of 24 of the sheet's atoms about its way.", "cell": [[14.728, 0.0, 0.0], [-7.364, 12.755, 0.0], [0.0, 0.0, 14.0]], "empty": ["C -1.83 2.49 0.25", "C -0.61 1.87 0.58", "C -1.84 3.91 0.16", "C 0.61 -1.87 -0.58", "C 1.83 -2.49 -0.25", "C 1.92 0.40 0.58", "C 3.07 -0.34 0.25", "C 0.61 2.52 0.52", "C 1.87 1.79 0.52", "C 0.62 3.92 0.30", "C 3.05 -1.76 0.00", "C 3.08 2.50 0.30", "C -4.30 -0.36 -0.16", "C -3.08 -2.50 -0.30", "C -3.07 0.34 -0.25", "C -1.92 -0.40 -0.58", "C -3.05 1.76 0.00", "C -0.62 -3.92 -0.30", "C -1.87 -1.79 -0.52", "C -0.61 -2.52 -0.52", "H -1.04 0.14 -0.86", "H -0.64 0.83 0.86", "H 1.04 -0.14 0.86", "H 0.64 -0.83 -0.86"], "landing_from_above": ["K -1.51 -2.62 2.10", "C -1.82 2.48 0.26", "C -0.61 1.87 0.58", "C -1.84 3.91 0.19", "C 0.62 -1.86 -0.62", "C 1.83 -2.48 -0.26", "C 1.92 0.41 0.58", "C 3.06 -0.34 0.26", "C 0.62 2.52 0.55", "C 1.88 1.80 0.55", "C 0.62 3.92 0.35", "C 3.04 -1.76 0.01", "C 3.09 2.50 0.35", "C -4.30 -0.36 -0.19", "C -3.09 -2.50 -0.39", "C -3.06 0.34 -0.26", "C -1.92 -0.40 -0.62", "C -3.04 1.76 0.00", "C -0.62 -3.93 -0.39", "C -1.88 -1.79 -0.62", "C -0.61 -2.52 -0.62", "H -1.03 0.14 -0.89", "H -0.62 0.82 0.80", "H 1.02 -0.13 0.80", "H 0.64 -0.82 -0.89"], "top_of_the_path": ["K 0.00 0.00 0.00", "C -1.83 2.50 0.43", "C -0.70 2.01 1.13", "C -1.83 3.92 0.24", "C 0.70 -2.01 -1.12", "C 1.83 -2.50 -0.43", "C 2.09 0.40 1.12", "C 3.08 -0.34 0.43", "C 0.62 2.57 0.98", "C 1.91 1.82 0.98", "C 0.63 3.93 0.54", "C 3.02 -1.74 0.00", "C 3.09 2.51 0.54", "C -4.31 -0.37 -0.24", "C -3.09 -2.51 -0.54", "C -3.08 0.34 -0.43", "C -2.09 -0.40 -1.12", "C -3.02 1.74 0.00", "C -0.63 -3.93 -0.54", "C -1.91 -1.82 -0.98", "C -0.62 -2.57 -0.98", "H -1.39 0.17 -1.72", "H -0.84 1.12 1.72", "H 1.39 -0.17 1.72", "H 0.84 -1.12 -1.72"]}, "run_times": ["relaxation with r²SCAN+rVV10 in our DFT code (2 atoms): 4 s on 8 vCPUs (AMD EPYC).", "starting structures, relaxed by the learned potential PET-MAD-S 1.6 (74 atoms): 76 s on 4 vCPUs (AMD EPYC).", "r²SCAN+rVV10 relaxations in our DFT code, with searches for lower electronic states, 18 runs (74 to 75 atoms): 94 to 319 s each on 16 vCPUs (AMD EPYC).", "a search for resting places and paths, by the learned potential PET-MAD-S 1.6 (75 atoms): 723 s on 8 vCPUs (Intel Xeon).", "r²SCAN+rVV10 climbing elastic band in our DFT code, with a search for lower electronic states at its top (75 atoms): 926 s on 16 vCPUs (AMD EPYC).", "single points in our DFT code, with searches for lower electronic states, by r²SCAN+rVV10, rev-vdW-DF2, RPBE, 5 runs (1 to 75 atoms): 69 to 681 s each on 16 vCPUs (AMD EPYC, AMD EPYC 9755).", "HSE06+rVV10 single point in our DFT code, started from r²SCAN+rVV10's, with searches for lower electronic states, 4 runs (1 to 75 atoms): 12 to 40 s each on one H200.", "single points in our DFT code, with searches for lower electronic states, by r²SCAN+rVV10 (74 atoms): 101 s on 16 vCPUs (AMD EPYC).", "r²SCAN+rVV10 relaxation of the solid metal in our DFT code (1 atoms): 16 s on 8 vCPUs (AMD EPYC)."]}